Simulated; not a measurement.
{"formula": "Mo2RhIr", "space_group": "Pmm2", "property": "optical response and colour of a metal", "method": {"name": "r²SCAN", "program": "dft", "known_error": "In our tests on 21 metals, its reflectance near 633 nm missed the measured one by 4 percentage points in the median, but by 19 to 28 in copper, TiN and AuAl₂, and in an earlier test by 38 in VN."}, "notes": ["The spectrum is that of independent particles, without local fields or spin–orbit coupling. The free electrons' damping isn't calculated, but taken as 0.1 eV. The transitions between bands are smeared by 0.1 eV, and their lifetimes, which would smooth peaks and dips, are left out.", "A reflectance is a flat surface's at normal incidence, and the colour is that of its mirror reflection in daylight. They and ε are means over polarisations. The film is free-standing and has that mean ε, and the sunlight is AM1.5G. The sphere is far smaller than the wavelength, and a value for a range is a mean over photon energy. The dip is the lowest clear local minimum from 390 to 750 nm, and its place is only rough.", "The lowest plasmon is taken as the first energy at which ε₁ rises through zero with an ε₂ under 2, or under 5 if that zero is sharp. The strongest peak of energy loss can lie far higher. Over 8 eV ε₁ often grazes zero, so the plasmon can be many eV wide, and another zero could have counted. Its energy hasn't been tested against measurement."], "structure": {"cell": {"a": 2.748, "b": 4.421, "c": 4.81}, "sites": [["Mo", "1a", 0, 0, 0], ["Mo", "1b", 0, 0.5, 0.3425], ["Rh", "1c", 0.5, 0, 0.4944], ["Ir", "1d", 0.5, 0.5, 0.8442]], "relaxed_in": "r²SCAN", "starting_structure": "a calculated one from the Open Quantum Materials Database"}, "values": {"unscreened_plasma_energy_of_free_electrons_eV": 6.82, "least_unscreened_plasma_energy_over_polarisations_eV": 6.49, "polarisation_of_plasmon_and_onset": "along a", "lowest_plasmon_eV": 11.24, "interband_onset_eV": null, "reflectance_percent": {"450 nm": 63, "550 nm": 60, "633 nm": 56, "650 nm": 56}, "permittivity_at_633_nm": {"ε1": 13, "ε2": 30}, "dip_in_reflectance": {"wavelength_nm": 660, "reflectance_percent": 56}, "interband_ε2": {"0.5 eV": 38, "0.75 eV": 29, "1 eV": 28, "1.25 eV": 29, "1.5 eV": 34, "2 eV": 31, "3 eV": 34, "5 eV": 12}, "colour_CIELAB": {"L*": 82, "a*": -1, "b*": -3, "C*": 3}, "sunlight_absorbed_by_an_opaque_piece_percent": 36, "daylight_through_a_10_nm_film_percent": 11, "width_of_hyperbolic_range_eV": 0.0, "absorption_of_a_small_sphere_in_water_um2_per_um3": {"400 to 700 nm": 6.6, "700 to 1350 nm": 4.2}, "mean_interband_ε2_from_800_to_2500_nm": 30}, "ground_state": {"method": "r²SCAN", "program": "dft", "energy_above_hull_meV_per_atom": 0, "magnetic_order": "none"}, "notes_on_the_results": {"notes": ["The free electrons' plasma energy is 6.82 eV (7.4 along a, 6.5 along b and 6.5 along c). The plasmon is given for light polarised along a, where the crystal conducts best. That polarisation's ε₁ first rises through zero at 1.15 eV, but with an ε₂ of 29 that is too damped to count as a plasmon. The lowest zero that is sharp, or has little loss, is the plasmon at 11.24 eV.", "Up to 8 eV, the mean ε₂ of the transitions between bands has a local peak of 39 at 2.6 eV. For light polarised along a, the ε₂ of the transitions between bands is already over 1 at 0.3 eV, the lowest energy that is looked at, so no onset is given. A clear window, in which it stays under 1 just above the plasmon, is looked for only where the plasmon lies under 5 eV.", "At 633 nm, by axis, ε is 5.0 + 36i along a, 13 + 35i along b and 20 + 20i along c. Depending on the polarisation, it reflects 61% along a, 58% along b and 50% along c, a contrast of 11 points.", "The absorption of a small sphere of it in water has no strong, clear peak between 0.5 and 5 eV, but rises to 35 μm² per μm³ by 5 eV. The sphere's plasmon needs ε₁ near −3.5 and a small ε₂.", "From 2.54 eV to 3.37 eV, ε₁ is negative for one polarisation and positive for another, and that is the widest of several such stretches. But to count as hyperbolic it has to be larger in size than ε₂ in both, and no such range is 0.05 eV wide. Within that stretch it comes nearest at 2.77 eV, where ε is −4.0 + 33i along a, −0.32 + 35i along b and 5.3 + 43i along c."]}, "run_times": {"this_property": ["r²SCAN single point with independent-particle optics (4 atoms, 1,008 k-points, 504-point k-mesh for the optics, 72 bands, k·p interpolation between the k-points): 63 s on 4 vCPUs (AMD EPYC)."]}}